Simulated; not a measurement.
{"formula": "BaSnO3", "space_group": "Pm-3m", "property": "Seebeck coefficient against doping and temperature", "of": {"carriers": "holes"}, "method": {"name": "Boltzmann equation at a constant relaxation time, on HSE06's bands with spin–orbit coupling, as our own script fitted them to its levels and r²SCAN's", "program": "The DFT code and BoltzTraP2 26.3.1", "known_error": "In our only tests with gaps over 1 eV in r²SCAN, on three oxides and TiCoSb, whose gaps reach 2.2 eV, it fell short of all 14 measured coefficients, typically by a third."}, "notes": ["BoltzTraP2 interpolated the bands from 131 k-points that symmetry leaves distinct, and misses further points near the edges by about 1 meV.", "Each mass is that of one parabolic band with as many holes and the same conductivity or Seebeck coefficient.", "While one sign of carrier conducts, the coefficient depends on how the relaxation time changes with energy, and not on its length. The second set of values has scattering in proportion to the density of states, which in doped crystals missed measurements by more, nearly always falling short, and sometimes had the wrong sign.", "Doping only moves the Fermi level in the static crystal's bands, which is crude at 10²¹ per cm³. Phonon drag and polarons are left out, and whether the crystal can be so doped or so heated isn't calculated.", "The remaining notes are on the crystal's structure and ground state.", "The gap of an oxide of Zn, Cd, In or tetravalent Sn in r²SCAN is often half the real one."], "caution": "Some of these results are doubtful; see the notes after them.", "structure": {"cell": {"a": 4.131}, "sites": [["Ba", "1a", 0, 0, 0], ["Sn", "1b", 0.5, 0.5, 0.5], ["O", "3c", 0, 0.5, 0.5]], "relaxed_in": "r²SCAN", "starting_structure": "a calculated one from the Open Quantum Materials Database"}, "values": {"net_doping_per_cm3": [1e+18, 1e+19, 1e+20, 1e+21], "seebeck_coefficient_microvolt_per_K": {"300 K": [729, 531, 335, 151], "600 K": [812, 614, 416, 223], "900 K": [862, 664, 466, 271]}, "seebeck_coefficient_with_scattering_by_density_of_states_microvolt_per_K": {"300 K": [655, 458, 268, 117], "600 K": [764, 566, 369, 182], "900 K": [816, 618, 420, 227]}, "conductivity_over_relaxation_time_1e18_per_ohm_m_s": {"300 K": [0.015, 0.15, 1.5, 14], "600 K": [0.013, 0.13, 1.3, 13], "900 K": [0.012, 0.12, 1.2, 12]}, "fermi_level_below_the_valence_band_top_eV": {"300 K": [-0.15, -0.09, -0.03, 0.05], "600 K": [-0.36, -0.24, -0.12, 0.01], "900 K": [-0.59, -0.41, -0.23, -0.04]}, "conductivity_mass_in_electron_masses": {"300 K": [1.9, 1.9, 1.9, 2.0], "600 K": [2.1, 2.1, 2.1, 2.2], "900 K": [2.3, 2.3, 2.3, 2.3]}, "seebeck_mass_in_electron_masses": {"300 K": [6.2, 6.2, 6.2, 6.1], "600 K": [5.9, 5.9, 5.9, 5.8], "900 K": [5.8, 5.8, 5.8, 5.8]}, "highest_power_factor_over_relaxation_time_1e10_W_per_m_K2_s": {"300 K": 32, "600 K": 64, "900 K": 89}, "doping_at_that_power_factor_per_cm3": {"300 K": 9e+20, "600 K": 1e+21, "900 K": 1e+21}, "seebeck_coefficient_at_that_power_factor_microvolt_per_K": {"300 K": 156, "600 K": 223, "900 K": 271}, "gap_of_these_bands_eV": 2.51}, "ground_state": {"method": "r²SCAN", "program": "dft", "energy_above_hull_meV_per_atom": 0, "magnetic_order": "none"}, "notes_on_the_results": {"notes": ["The bands are r²SCAN's, corrected by a fit to HSE06's own levels at 58 k-points. Near the edges the fit misses a point that is left out of it by about 4 meV, on average.", "The bands have a gap of 2.51 eV, against a gap of 1.57 eV in r²SCAN with spin–orbit coupling.", "Within 0.3 eV of their top, the valence bands have maxima at R (one valley, shared by 2 bands) and at R (one valley, 0.02 eV lower). Valleys with a barrier of under 15 meV between them count as one.", "The highest power factor is sought among the dopings of 10¹⁷ to 10²¹ per cm³ that give the coefficient the carriers' own sign, and leave the Fermi level within 0.5 eV of the gap. At 600 and 900 K it is still rising at one of those limits.", "The remaining notes are on the crystal's structure and ground state.", "The crystal's relaxation began in space group Imma with 10 atoms in the primitive cell, and ended within 0.03 Å of the higher symmetry of space group Pm-3m."]}, "run_times": {"this_property": ["r²SCAN+SOC single point with band energies, 4 runs (5 atoms, 128 k-points): from 8 s (bands at 15 k-points) to 13 s (bands at 35 k-points) on 4 vCPUs (AMD EPYC), summing to 39 s.", "r²SCAN+SOC single point with band energies (5 atoms, 128 k-points, bands at 113 k-points): 10 s on 16 vCPUs (AMD EPYC).", "Gaussian-process model of a hybrid's correction to the bands, 3 runs: 1 to 2 s each on 4 vCPUs (AMD EPYC), summing to 5 s.", "HSE06+SOC single point with band energies, 2 runs (5 atoms, 5×5×5 k-mesh, light settings): 24 s (bands at 20 k-points) and 25 s (bands at 28 k-points) on 16 vCPUs (AMD EPYC).", "BoltzTraP2, band interpolation and Boltzmann transport (5 atoms, 7 bands, 131 irreducible k-points): 8 s on 4 vCPUs (AMD EPYC).", "BoltzTraP2, band interpolation and search for valleys (5 atoms, 7 bands, 131 irreducible k-points): 4 s on 4 vCPUs (AMD EPYC).", "Together these used 19 vCPU-minutes."]}}